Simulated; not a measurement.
{"formula": "Ca2ZnBiN", "space_group": "P4/mmm", "property": "phonon spectrum", "method": {"name": "harmonic phonons by finite displacements in r²SCAN", "program": "The DFT code for the forces and phonopy 4.13 for the interpolation, with our own scripts for the force constants and sums", "known_error": "In our tests on crystals that r²SCAN makes metals without moments, the entropy at 298 K was typically 2% from the measured one and at worst 13% too low (13 crystals), the highest optical frequency at Γ, without any longitudinal shift, typically 4% and at worst 14% (14), and the zone's boundary wasn't tested."}, "notes": ["The force constants are from frozen waves at 10 distinct wavevectors, on a superlattice that is at least 16 Å across.", "The electrons are smeared by 0.15 eV, which weakens any anomaly that comes from the Fermi surface.", "The sums over the modes are given whether or not the crystal survives to each temperature, and leave out anharmonicity, thermal expansion and the electrons' part.", "The k-points can move a metal's low modes far: in our tests a denser mesh raised one by half in one metal, and made a large imaginary one real in another.", "An instability that the Fermi surface causes between the calculated wavevectors could be missed, as could a weak one to a uniform strain.", "The Debye temperature is that of a Debye spectrum with the same mean frequency, and can lie far from the usual one, which rests on the sound waves.", "The dispersion's lines are in the reciprocal axes of the conventional cell, and run from Γ up to the wave that doubles the primitive cell. A point with * is interpolated, which is least sure for the lowest branches, and can make a real mode imaginary.", "The vibrations are calculated without spin–orbit coupling, which can shift them with such heavy atoms."], "structure": {"cell": {"a": 5.033, "c": 4.065}, "sites": [["Ca", "2e", 0, 0.5, 0.5], ["Zn", "1a", 0, 0, 0], ["Bi", "1c", 0.5, 0.5, 0], ["N", "1b", 0, 0, 0.5]], "relaxed_in": "r²SCAN", "starting_structure": "a calculated one from the Alexandria database"}, "values": {"has_imaginary_modes": false, "highest_frequency_cm-1": 467, "optical_frequencies_at_gamma_cm-1": [45, 45, 107, 159, 159, 165, 211, 227, 227, 277, 277, 459], "frequencies_at_zone_boundary_cm-1": {"A": [29, 29, 89, 100, 100, 144, 147, 160, 211, 211, 240, 282, 352, 352, 417], "X": [43, 56, 68, 84, 89, 110, 181, 188, 190, 193, 198, 206, 293, 367, 467], "R": [56, 75, 82, 91, 101, 155, 177, 188, 198, 205, 224, 259, 284, 340, 372], "M": [68, 68, 79, 86, 86, 134, 144, 149, 173, 173, 220, 263, 332, 332, 460], "Z": [70, 70, 96, 96, 110, 140, 140, 194, 207, 218, 218, 219, 292, 292, 454]}, "dispersion_cm-1": {"(ζ, 0, 0)": {"ζ = 0": [0, 0, 0, 45, 45, 107, 159, 159, 165, 211, 227, 227, 277, 277, 459], "ζ = 1/8*": [20, 26, 34, 47, 55, 108, 161, 163, 166, 210, 225, 225, 278, 293, 460], "ζ = 1/4*": [34, 48, 50, 62, 71, 111, 168, 169, 174, 204, 217, 220, 283, 327, 463], "ζ = 3/8*": [41, 54, 63, 78, 85, 111, 175, 179, 186, 196, 206, 212, 289, 356, 466], "ζ = 1/2": [43, 56, 68, 84, 89, 110, 181, 188, 190, 193, 198, 206, 293, 367, 467]}, "(ζ, ζ, 0)": {"ζ = 0": [0, 0, 0, 45, 45, 107, 159, 159, 165, 211, 227, 227, 277, 277, 459], "ζ = 1/8*": [32, 36, 43, 48, 61, 110, 159, 166, 172, 208, 218, 228, 286, 300, 461], "ζ = 1/4": [52, 61, 61, 68, 78, 117, 156, 169, 194, 197, 201, 232, 305, 334, 464], "ζ = 3/8*": [62, 72, 75, 79, 85, 126, 150, 163, 171, 183, 217, 251, 324, 338, 462], "ζ = 1/2": [68, 68, 79, 86, 86, 134, 144, 149, 173, 173, 220, 263, 332, 332, 460]}, "(0, 0, ζ)": {"ζ = 0": [0, 0, 0, 45, 45, 107, 159, 159, 165, 211, 227, 227, 277, 277, 459], "ζ = 1/8*": [31, 31, 46, 57, 57, 122, 157, 157, 171, 215, 225, 225, 282, 282, 455], "ζ = 1/4*": [52, 52, 78, 78, 81, 152, 152, 155, 182, 221, 222, 222, 289, 289, 450], "ζ = 3/8*": [66, 66, 91, 91, 103, 144, 144, 190, 191, 219, 219, 223, 292, 292, 452], "ζ = 1/2": [70, 70, 96, 96, 110, 140, 140, 194, 207, 218, 218, 219, 292, 292, 454]}}, "density_of_states": {"bin_width_cm-1": 25, "percent_of_modes": [0, 4, 14, 15, 2, 5, 10, 11, 12, 5, 2, 4, 3, 5, 1, 1, 2, 2, 2]}, "mean_frequency_cm-1": 184, "mean_frequency_by_element_cm-1": {"Ca": 188, "Zn": 121, "Bi": 78, "N": 344}, "debye_temperature_of_the_mean_frequency_K": 353, "widest_gap_cm-1": 0, "zero_point_energy_meV_per_atom": 34.2, "vibrational_free_energy_meV_per_atom": {"50 K": 33, "100 K": 29, "200 K": 10, "298 K": -20, "600 K": -155, "1000 K": -392}, "vibrational_entropy_J_per_K_mol_atoms": {"50 K": 4.4, "100 K": 12.2, "200 K": 24.8, "298 K": 33.7, "600 K": 50.3, "1000 K": 62.9}, "isochoric_heat_capacity_J_per_K_mol_atoms": {"50 K": 7.6, "100 K": 15.0, "200 K": 21.1, "298 K": 23.0, "600 K": 24.4, "1000 K": 24.8}, "isochoric_specific_heat_at_298_K_J_per_g_K": 0.312, "mean_on_site_force_constant_N_per_m": {"Ca": 88, "Zn": 79, "Bi": 90, "N": 102}, "rms_displacement_along_one_axis_at_298_K_Å": {"Ca": 0.093, "Zn": 0.128, "Bi": 0.092, "N": 0.089}, "rms_displacement_along_one_axis_at_0_K_Å": {"Ca": 0.05, "Zn": 0.053, "Bi": 0.034, "N": 0.062}, "rms_displacement_by_axis_at_298_K_Å": {"Ca": {"c": 0.097, "perpendicular to c": 0.091}, "Zn": {"c": 0.078, "perpendicular to c": 0.147}, "Bi": {"c": 0.078, "perpendicular to c": 0.098}, "N": {"c": 0.086, "perpendicular to c": 0.091}}}, "ground_state": {"method": "r²SCAN", "program": "dft", "energy_above_hull_meV_per_atom": 59, "magnetic_order": "none"}, "notes_on_the_results": {"notes": ["The zone's boundary is listed only where a wave doubles the cell. The softest mode there has 53% of its kinetic energy on Bi, 37% on Zn and 10% on Ca, and moves the atoms mostly perpendicular to c. Zn moves furthest.", "The spectrum has no gap wider than 6 cm⁻¹."]}, "run_times": {"this_property": ["r²SCAN single point (5 atoms, 864 k-points): 12 s on 4 vCPUs (AMD EPYC).", "r²SCAN single point, 35 runs: from 11 s (5 atoms, 864 k-points) to 86 s (20 atoms, 216 k-points) on 16 vCPUs (AMD EPYC), summing to 24 min.", "phonopy, phonon spectrum and thermal properties from given force constants (5 atoms): 2 s on 4 vCPUs (Intel Xeon).", "phonopy, phonon density of states from given force constants (5 atoms): 3 s on 4 vCPUs (Intel Xeon).", "phonopy, phonon dispersion from given force constants (5 atoms): 3 s on 4 vCPUs (Intel Xeon).", "Together these used 6.3 vCPU-hours."]}}